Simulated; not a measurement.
{"formula": "TlCoF4", "space_group": "C2/c", "property": "effective masses", "method": {"name": "r²SCAN+U without spin–orbit coupling or phonons, as the bare bands' conductivity masses, averaged over each edge's carriers at 300 K", "program": "The DFT code and BoltzTraP2 26.3.1"}, "notes": ["A carrier's mass is the harmonic mean over directions.", "The distance to the next band is the least at one k-point, among the states within 0.1 eV of the edge.", "Spin–orbit coupling on its heavy atoms can change the masses markedly.", "The moments are held in their order, which a real crystal may have lost at 300 K. Another order, even of nearly the same energy, can halve or double a heavy mass.", "Values are capped at 50 mₑ. A heavier mass is only rough, and the interpolation's noise can make it far too light.", "These masses can depend strongly on the U, and with the same U two codes differed by a quarter in one of our tests. Real carriers in such a crystal may hop as small polarons, which are left out.", "Coordinates of k are in the reciprocal axes of the conventional cell.", "The remaining notes are on the crystal's structure and ground state.", "In our tests on five chlorides and bromides, the gap in r²SCAN with a U was up to 1.5 eV too narrow. We have tested no fluoride, whose gap may be several eV too narrow.", "r²SCAN+U can choose the wrong magnetic order, or give one to a crystal that really has none."], "caution": "Some of these results are doubtful; see the notes after them.", "structure": {"cell": {"a": 13.276, "b": 5.256, "c": 5.369, "beta": 111.17}, "sites": [["Tl", "4e", 0, 0.2208, 0.25], ["Co", "4c", 0.25, 0.25, 0], ["F", "8f", 0.1089, 0.3514, 0.8969], ["F", "8f", 0.2116, 0.0496, 0.6689]], "relaxed_in": "r²SCAN+U (U = 2.3 eV on Co)", "starting_structure": "a calculated one from the Open Quantum Materials Database"}, "values": {"electron_mass_mₑ": 32, "electron_masses_by_direction_mₑ": {"at 7° from a": 21, "along b": 32, "at 7° from the normal to the ab plane": "over 50"}, "electron_density_of_states_mass_mₑ": 30, "effective_density_of_conduction_states_at_300_K_per_cm3": 4.1e+21, "conduction_bottom_at": "near k = (0.44, 0.22, −0.11)", "distance_to_the_next_conduction_band_of_its_spin_eV": 0.0, "hole_mass_mₑ": 2.0, "hole_masses_by_direction_mₑ": {"at 18° from a": 1.6, "along b": 1.8, "at 18° from the normal to the ab plane": 3.5}, "hole_density_of_states_mass_mₑ": 2.3, "effective_density_of_valence_states_at_300_K_per_cm3": 8.5e+19, "valence_top_at": "zone-boundary point k = (0.5, 0.5, 0)", "distance_to_the_next_valence_band_of_its_spin_eV": 0.72}, "ground_state": {"method": "r²SCAN+U", "program": "dft", "energy_above_hull_meV_per_atom": 54, "magnetic_order": "antiferromagnetic"}, "notes_on_the_results": {"notes": ["Electrons, whose edge lies at a point near k = (0.44, 0.22, −0.11): 21.0 mₑ at 7° from a, 32.1 along b and 70 at 7° from the normal to the ab plane, with a harmonic mean of 32.2. Their density-of-states mass, with all bands and valleys, is 29.9 mₑ. At the edge's own wavevector, the next band of its spin lies 0.08 eV higher. Among the states within 0.1 eV of the edge, that vertical distance falls to zero.", "HSE06 puts the conduction bottom at Γ, so the electrons' masses may differ from these.", "HSE06 puts the valence top near k = (0.6, 0.16, 0.03), so the holes' masses may differ from these."], "on_the_method": {"known_error": "We have no test on magnets or on bands as narrow as its electrons', whose masses depend strongly on the functional and the U, and whose real carriers often hop as small polarons."}}, "run_times": {"this_property": ["r²SCAN+U single point with band energies, 6 runs (12 atoms, 243 k-points, spin-polarised): from 14 s (bands at 170 k-points) to 36 s (bands at 320 k-points) on 16 vCPUs, summing to 2.2 min.", "BoltzTraP2, band interpolation and Boltzmann transport (12 atoms, 8 bands, 709 irreducible k-points): 13 s on 4 vCPUs (AMD EPYC).", "Together these used 36 vCPU-minutes."]}}